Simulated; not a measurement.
{"material": "amorphous Ge₄₄Sb₂₀Se₃₆", "nominal_atomic_percent": {"Ge": 44.0, "Sb": 20.0, "Se": 36.0}, "how_its_cells_were_made": "A learned potential (a NEP) cooled 6 melts of about 100 atoms (starting temperature 1200 K) at 0.7 K/ps, under 0.3 GPa, and another, PET-MAD, annealed them. VASP, in r²SCAN+rVV10 without spin, then relaxed each glass's atoms and volume at 0 K. The melts were cooled under a load, which was chosen to bring six trial glasses near their measured densities. So fast a quench leaves more disorder than a real glass has, and the composition may really crystallise or unmix.", "cell": "Number 1 of 6. One cell's values scatter about the glass's.", "atoms_in_the_cell": {"Ge": 44, "Sb": 20, "Se": 36}, "structure": {"method": "A learned potential's quench, last relaxed in r²SCAN+rVV10 by our DFT code.", "cubic_cell_side_angstrom": 13.956, "positions_angstrom": {"Ge": [[9.92, 2.12, 6.51], [5.26, 3.92, 11.37], [3.87, 8.76, 7.63], [9.12, 8.96, 8.92], [9.79, 11.43, 6.07], [12.68, 10.58, 3.53], [9.46, 5.57, 8.9], [5.58, 7.72, 0.12], [9.33, 13.64, 2.94], [6.23, 1.47, 4.16], [5.3, 1.15, 8.98], [8.69, 1.58, 4.42], [5.9, 12.12, 10.77], [4.88, 4.77, 9.11], [1.83, 13.41, 10.21], [11.78, 4.07, 0.48], [4.34, 10.57, 9.42], [3.09, 7.54, 11.57], [1.23, 4.62, 4.79], [2.0, 0.94, 4.49], [10.58, 10.61, 13.7], [4.77, 2.84, 5.56], [2.34, 7.49, 9.13], [8.99, 11.31, 3.66], [13.09, 12.99, 3.17], [11.82, 7.31, 1.08], [11.59, 2.68, 2.5], [8.81, 2.37, 10.26], [11.24, 2.88, 10.52], [11.44, 0.29, 1.84], [12.73, 4.07, 4.22], [7.69, 0.07, 1.17], [7.01, 10.52, 2.28], [6.02, 3.15, 7.68], [6.57, 6.75, 6.34], [8.47, 3.42, 8.07], [13.65, 6.26, 12.01], [1.18, 10.6, 0.54], [9.07, 13.87, 9.75], [2.32, 2.71, 6.26], [9.76, 11.9, 11.24], [4.68, 4.8, 4.03], [13.13, 9.7, 11.55], [11.23, 0.05, 13.21]], "Sb": [[5.15, 1.26, 11.69], [0.09, 10.69, 8.03], [1.45, 4.2, 11.42], [5.97, 2.07, 1.56], [5.99, 7.21, 8.95], [7.55, 10.29, 7.14], [3.62, 12.74, 3.61], [3.59, 5.28, 12.99], [3.99, 0.14, 1.1], [8.52, 5.88, 3.1], [10.89, 13.89, 7.7], [12.75, 6.92, 6.22], [12.97, 1.58, 8.93], [2.94, 0.28, 7.88], [2.24, 4.88, 8.73], [4.76, 9.81, 3.61], [1.7, 1.81, 1.94], [2.15, 10.36, 6.11], [12.08, 9.79, 6.0], [8.28, 7.09, 10.7]], "Se": [[9.18, 3.2, 2.64], [0.02, 8.17, 8.93], [3.99, 11.93, 7.25], [6.9, 13.28, 8.65], [7.72, 10.56, 11.18], [6.04, 13.12, 4.66], [11.6, 5.15, 9.92], [8.81, 0.55, 13.09], [7.67, 3.88, 11.84], [1.1, 7.01, 4.97], [1.12, 8.2, 12.85], [3.79, 8.65, 1.59], [4.89, 9.04, 11.95], [9.97, 7.27, 7.32], [11.86, 3.56, 6.42], [0.45, 9.33, 2.54], [1.1, 12.94, 1.83], [4.31, 6.65, 5.53], [7.84, 4.92, 5.48], [10.95, 10.46, 9.48], [2.59, 4.53, 2.71], [2.6, 0.84, 11.98], [7.75, 8.68, 0.91], [11.25, 8.41, 12.65], [10.02, 5.61, 0.26], [12.27, 2.47, 12.71], [10.61, 9.88, 2.47], [12.96, 11.45, 13.48], [6.06, 5.61, 2.2], [6.4, 12.09, 0.56], [11.6, 6.18, 3.84], [13.81, 0.05, 5.21], [7.5, 8.59, 5.14], [2.16, 11.06, 10.46], [13.68, 5.52, 0.53], [13.43, 13.55, 10.57]]}}, "density": {"method": "The volume that VASP's r²SCAN+rVV10 gave after the learned potential's quench.", "known_error": "It was about 4% under the measured density in 32 chalcogenide glasses and films.", "g_per_cm3": 5.18}, "thermal_conductivity": {"method": "Calculated by the harmonic theory of Allen and Feldman, in r²SCAN+rVV10 without spin, by our plane-wave PAW DFT code. That relaxed the cell's atoms again at its volume, to 0.003 eV/Å, and found its force constants by perturbation theory, at 300 eV and Γ. They were interpolated to 4×4×4 wavevectors, with the long-ranged forces of the Born charges. A mode's diffusivity sums its couplings to the others by the heat flux, and we gave that sum's delta function a Gaussian's standard deviation of 0.42 meV, which is four spacings of the lower half of the modes. The modes have Bose–Einstein statistics, and the structure is frozen at every temperature. Anharmonicity, the long free paths of sound waves, any electrons' heat and a film's interfaces are left out.", "known_error": "It usually reads low, and it failed its check on changes. For about 35 chalcogenide glasses and films at room temperature, it gave a median of about 0.75 of the measured value, and 0.6 to 1.15 for eight in ten. Most bulk selenides read about 0.7, as did Ge₂Sb₂Te₅, the best-measured film, while one laboratory's films and two Te-rich glasses mostly read high. It followed the changes among bulk Ge–Ga–Se glasses, but among like tellurides it did worse than assuming none. Other temperatures are unchecked, and many such glasses soften or crystallise below 600 K.", "at_300_k_w_per_m_k": 0.188, "along_x_y_and_z_at_300_k_w_per_m_k": [0.192, 0.21, 0.162], "by_temperature_w_per_m_k": {"100 K": 0.168, "150 K": 0.18, "200 K": 0.184, "250 K": 0.187, "300 K": 0.188, "400 K": 0.189, "500 K": 0.19, "600 K": 0.19}}, "dielectric_response": {"method": "Perturbation theory in r²SCAN+rVV10 by our DFT code, on one shifted k-point, with the ions' part from the harmonic modes at Γ. One soft mode can dominate that part in a cell.", "known_error": "These weren't checked against measurements, and defect levels in a quenched cell's gap can inflate them. In 99 chalcogenide cells the electronic constant was a median 6% above that of a method in VASP, and the static one 9%. In this cell, the program warned that the k-points may be too few for this response.", "electronic_dielectric_constant": 17.5, "static_dielectric_constant": 28.9, "mean_born_charges_e": {"Ge": 1.49, "Sb": 0.84, "Se": -2.29}}, "run_times": ["r²SCAN+rVV10 relaxation, perturbation theory with a field and Allen–Feldman sums in our DFT code (100 atoms): 885 s on 16 vCPUs (AMD EPYC)."]}